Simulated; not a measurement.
{"material": "amorphous SiO₂/largely crystalline HfO₂ with an oxide layer of 75% Gd and 25% Be", "family": "dipole layers between amorphous silica and largely crystalline hafnia", "design": {"dopant": "Be", "codopant": "Gd", "share": 75}, "added_cations_1e14_per_cm2": {"Be": 1.81, "Gd": 5.44}, "method": "Learned potentials made this structure. NEP89 quenched the two films, and PET-MAD relaxed them, and then, with every mass set to 25 u, melted the middle of the stack at 5000 K, held it at 3200 K for 4.5 ps, cooled it to 1400 K in 9 ps and then to 100 K, and relaxed it. r²SCAN in VASP at 420 eV (PAW, Γ point, dipole correction) then relaxed it for up to 12 steps, towards 0.12 eV/Å. Atoms tagged 0 stayed where the potentials put them, and those tagged 2 moved as one body. A threshold shift is the vacuum step of a blank, which is the same stack with a layer of HfO₂, less this stack's. The learned potential is poor for open 4f shells, so it melted Y in place of Gd, and only the DFT relaxation tells the two apart. There Gd is trivalent, with its 4f electrons held in the core, so their levels are left out of the gap. Our DFT code has no PAW file of Eu, Gd or Yb with 4f in the core, so VASP calculated these cells. The undoped ones are our DFT code's.", "check_against_measurements": "This method missed its check: for six elements, differences between mean shifts were 0.32 V off, where 0.25 was allowed and predicting no change gives 0.44. That supports a large change's direction, and not its size. The other quantities are unchecked. No measured shift was compared for Be. Measured with Gd alone, in other stacks: about −0.35 V from a cap of unknown dose, though +0.11 V without the gate's silicon overlayer (Caraveo-Frescas et al., Applied Physics Letters, 2012).", "limits": "There is no silicon channel, gate metal or fixed charge, and the layer was put at the interface by hand. The potentials have no explicit long-range electrostatics. PET-MAD's energies favour large dipoles more than r²SCAN's do, so it probably exaggerates differences between layers. The slab's free faces can set its gap. The melt's height is fixed by an assumed volume for each oxide, which the added thickness mostly repeats.", "note": "This is one small glass. Its step scatters from glass to glass by 0.6 to 1.2 V, depending on the layer, so only the mean of many is a prediction. A state's shares are of its weight inside VASP's PAW spheres, and another division would give other shares.", "zero_of_the_shifts": "The blank only adds HfO₂ to HfO₂, which should shift nothing, yet its vacuum step lies 0.26 ± 0.05 V from that of the stack with no layer, for an unknown cause. So the zero of these shifts is unsure by about that much, and those from the blank were mostly more negative than the measured ones.", "threshold_shift_of_all_cells_V": {"mean": -0.339, "standard_error": 0.062, "cells": 125, "mean_from_the_stack_with_no_layer": -0.072}, "r2SCAN": {"vacuum_step_hafnia_less_silica_eV": -0.713, "slab_gap_eV": 4.545, "highest_filled_state_shares": {"O": 0.93, "Si": 0.0, "Hf": 0.03, "Be": 0.0, "Gd": 0.03}, "lowest_empty_state_shares": {"O": 0.14, "Si": 0.0, "Hf": 0.86, "Be": 0.0, "Gd": 0.0}, "threshold_shift_V": -0.171, "largest_force_left_eV_per_angstrom": 0.583, "dopants": {"Be": {"effective_coordination_number": 3.29, "oxygen_bond_angstrom": 1.572, "share_of_its_oxygens_on_Si": 0.6, "share_of_its_oxygens_on_Hf": 0.2}, "Gd": {"effective_coordination_number": 5.87, "oxygen_bond_angstrom": 2.313, "share_of_its_oxygens_on_Si": 0.24, "share_of_its_oxygens_on_Hf": 0.79}}, "Si_O_Si_bridges": 43, "oxygens_on_one_Si": 10, "O_O_bonds": 0}, "structure_from_the_learned_potentials": {"cell_angstrom": [10.5, 10.5, 28.0], "elements": "O Si O O O O Si O O O Si O O Si O O Si Si Si O O Si O O O Si Si O Si O O O Si O O Si Si O O Si O Si O Si O O O O Si Si O O Si O O Si O O Si O O O O O O O Si O O O Si O O O Hf O O O O O Hf O O Hf O O Hf O O O Hf O O O Hf O O O Hf O Hf O O O O O O O O O O O Hf O O Hf Hf Hf O O Hf O O Hf Hf Hf Hf Hf Hf Hf O O O Hf Hf Hf O O O O O O Hf O Be O Gd Gd Gd Gd O Gd Be O O O O Gd O O O O O", "tags": "0100100010110011011101001011001101001001100010000001001000010111011011111122122211121122122121122121112221121222221121222221212221111111211112121111111111111111111", "positions_angstrom": [[7.891, 5.193, 6.179], [9.34, 1.82, 10.367], [6.822, 0.282, 7.908], [1.609, 0.13, 7.859], [1.826, 2.214, 10.051], [0.536, 1.276, 5.737], [8.693, 3.921, 6.843], [8.406, 7.182, 7.88], [4.241, 7.299, 9.816], [0.491, 7.145, 7.772], [8.9, 4.652, 9.995], [7.867, 1.8, 9.692], [2.058, 3.404, 5.229], [9.74, 7.282, 8.818], [9.646, 6.087, 9.93], [6.986, 8.866, 9.84], [4.563, 2.6, 8.117], [1.166, 8.124, 10.618], [1.184, 1.031, 15.39], [7.583, 4.885, 10.936], [5.439, 8.671, 7.612], [8.518, 0.273, 12.915], [3.94, 5.146, 5.09], [1.858, 6.798, 5.499], [1.618, 6.298, 17.051], [4.308, 0.776, 5.788], [7.095, 5.671, 12.299], [9.339, 9.681, 13.764], [6.03, 9.64, 8.762], [7.02, 7.79, 5.706], [5.089, 8.699, 11.806], [3.147, 3.812, 11.938], [7.302, 1.797, 8.174], [10.308, 8.529, 9.748], [4.41, 7.724, 5.344], [0.564, 7.515, 6.176], [6.756, 8.668, 11.433], [9.622, 7.086, 5.548], [4.414, 2.258, 5.04], [2.992, 3.368, 10.388], [9.414, 0.884, 11.668], [1.221, 1.483, 8.661], [6.127, 2.892, 8.215], [3.434, 6.524, 5.826], [1.314, 10.022, 14.774], [3.928, 3.719, 7.163], [5.436, 10.142, 5.431], [4.317, 1.161, 7.38], [8.194, 6.815, 6.299], [3.628, 3.622, 5.574], [8.135, 2.38, 6.89], [0.729, 7.861, 12.122], [0.884, 2.815, 6.158], [3.536, 6.479, 7.436], [10.21, 1.22, 9.136], [1.424, 10.497, 6.237], [8.848, 4.271, 8.403], [2.868, 0.084, 5.501], [5.616, 8.594, 5.995], [9.678, 3.394, 10.696], [0.703, 9.109, 5.918], [7.344, 7.283, 11.986], [3.053, 4.77, 9.501], [4.708, 9.994, 9.642], [10.112, 3.799, 6.069], [4.208, 2.553, 9.68], [3.144, 6.317, 9.051], [1.507, 2.741, 7.674], [5.535, 5.438, 12.626], [7.266, 9.927, 12.258], [4.034, 8.779, 10.487], [1.81, 6.883, 9.796], [3.394, 4.566, 15.124], [5.06, 0.417, 14.302], [10.042, 0.389, 21.431], [8.295, 9.773, 21.144], [10.106, 0.622, 19.296], [6.543, 9.451, 22.956], [8.293, 7.049, 20.952], [8.29, 1.799, 20.944], [9.936, 4.57, 17.568], [4.29, 3.272, 17.562], [9.968, 3.117, 19.04], [4.791, 8.303, 22.533], [6.449, 8.34, 18.5], [8.328, 0.558, 17.291], [1.291, 8.305, 22.536], [1.291, 4.526, 21.146], [5.209, 0.894, 17.021], [4.791, 9.774, 21.141], [8.291, 3.05, 22.53], [6.526, 3.065, 18.969], [8.292, 4.524, 21.144], [4.333, 8.895, 15.97], [8.23, 7.23, 18.756], [3.043, 1.758, 22.9], [3.046, 7.009, 22.909], [10.066, 5.905, 19.134], [6.542, 5.638, 21.435], [2.987, 1.14, 19.208], [4.669, 1.956, 15.458], [9.927, 8.423, 19.192], [4.789, 4.526, 21.145], [6.538, 7.01, 22.904], [6.541, 1.758, 22.898], [3.129, 8.267, 18.924], [0.086, 2.04, 14.732], [4.788, 7.05, 20.949], [1.118, 8.807, 17.341], [4.789, 1.8, 20.944], [10.038, 1.757, 22.903], [1.291, 9.775, 21.143], [3.041, 0.389, 21.429], [1.288, 7.052, 20.954], [8.234, 5.931, 17.154], [8.21, 1.94, 18.777], [8.293, 8.302, 22.535], [3.642, 5.392, 13.29], [3.04, 9.451, 22.956], [1.288, 1.802, 20.946], [4.79, 3.05, 22.53], [10.043, 9.449, 22.96], [10.039, 7.007, 22.912], [1.314, 7.405, 18.826], [10.041, 5.64, 21.438], [1.154, 1.951, 18.766], [1.29, 3.052, 22.532], [6.543, 0.387, 21.428], [3.04, 5.64, 21.437], [5.052, 8.899, 14.153], [8.378, 3.305, 17.116], [9.98, 4.778, 15.521], [6.558, 0.571, 19.33], [3.089, 4.885, 17.388], [4.799, 7.248, 18.882], [4.936, 1.755, 18.84], [6.541, 4.198, 22.958], [6.569, 5.915, 19.314], [8.634, 8.442, 16.949], [1.389, 3.612, 17.411], [1.573, 5.549, 13.342], [10.041, 4.198, 22.96], [9.947, 9.807, 17.713], [3.039, 4.198, 22.96], [0.855, 6.887, 13.257], [0.787, 0.9, 17.006], [2.332, 8.054, 15.728], [8.307, 3.216, 14.808], [6.399, 4.514, 17.402], [6.618, 9.672, 16.801], [3.016, 5.67, 19.269], [1.272, 3.895, 14.754], [0.196, 9.148, 14.055], [7.905, 1.472, 13.753], [6.777, 8.328, 14.886], [3.629, 7.371, 13.85], [2.48, 9.15, 10.738], [8.669, 7.05, 15.115], [6.155, 3.298, 15.427], [2.585, 1.882, 15.283], [0.294, 7.626, 14.552], [7.993, 5.326, 13.63], [4.725, 6.082, 17.227]]}, "structure_after_r2SCAN": {"cell_angstrom": [10.5, 10.5, 28.0], "elements": "O Si O O O O Si O O O Si O O Si O O Si Si Si O O Si O O O Si Si O Si O O O Si O O Si Si O O Si O Si O Si O O O O Si Si O O Si O O Si O O Si O O O O O O O Si O O O Si O O O Hf O O O O O Hf O O Hf O O Hf O O O Hf O O O Hf O O O Hf O Hf O O O O O O O O O O O Hf O O Hf Hf Hf O O Hf O O Hf Hf Hf Hf Hf Hf Hf O O O Hf Hf Hf O O O O O O Hf O Be O Gd Gd Gd Gd O Gd Be O O O O Gd O O O O O", "tags": "0100100010110011011101001011001101001001100010000001001000010111011011111122122211121122122121122121112221121222221121222221212221111111211112121111111111111111111", "positions_angstrom": [[7.891, 5.193, 6.179], [9.326, 1.832, 10.374], [6.822, 0.282, 7.908], [1.609, 0.13, 7.859], [1.819, 2.17, 10.045], [0.536, 1.276, 5.737], [8.693, 3.921, 6.843], [8.406, 7.182, 7.88], [4.208, 7.337, 9.753], [0.491, 7.145, 7.772], [8.876, 4.662, 9.972], [7.863, 1.832, 9.692], [2.058, 3.404, 5.229], [9.74, 7.282, 8.818], [9.639, 6.099, 9.95], [6.951, 8.728, 9.729], [4.563, 2.6, 8.117], [1.161, 8.253, 10.538], [1.02, 0.801, 14.918], [7.467, 4.844, 10.743], [5.439, 8.671, 7.612], [8.503, 0.123, 12.837], [3.94, 5.146, 5.09], [1.858, 6.798, 5.499], [1.093, 5.98, 16.747], [4.308, 0.776, 5.788], [6.907, 5.607, 12.084], [9.311, 9.4, 13.537], [6.03, 9.64, 8.762], [7.02, 7.79, 5.706], [5.089, 8.662, 11.68], [3.029, 3.598, 11.966], [7.302, 1.797, 8.174], [10.278, 8.583, 9.683], [4.41, 7.724, 5.344], [0.564, 7.515, 6.176], [6.753, 8.591, 11.328], [9.622, 7.086, 5.548], [4.414, 2.258, 5.04], [2.959, 3.33, 10.384], [9.416, 0.919, 11.679], [1.221, 1.483, 8.661], [6.127, 2.892, 8.215], [3.434, 6.524, 5.826], [1.347, 9.801, 14.353], [3.928, 3.719, 7.163], [5.436, 10.142, 5.431], [4.317, 1.161, 7.38], [8.194, 6.815, 6.299], [3.628, 3.622, 5.574], [8.135, 2.38, 6.89], [0.712, 8.096, 12.061], [0.884, 2.815, 6.158], [3.536, 6.479, 7.436], [10.199, 1.254, 9.129], [1.424, 10.497, 6.237], [8.848, 4.271, 8.403], [2.868, 0.084, 5.501], [5.616, 8.594, 5.995], [9.668, 3.423, 10.734], [0.703, 9.109, 5.918], [7.33, 7.205, 11.886], [2.998, 4.799, 9.584], [4.723, 10.058, 9.614], [10.112, 3.799, 6.069], [4.197, 2.581, 9.672], [3.112, 6.33, 9.048], [1.507, 2.741, 7.674], [5.317, 5.477, 12.244], [7.35, 9.896, 11.948], [4.022, 8.822, 10.399], [1.789, 6.952, 9.798], [2.958, 4.536, 14.722], [4.688, 0.411, 13.746], [9.72, 0.193, 20.88], [7.972, 9.576, 20.593], [9.792, 0.465, 18.794], [6.22, 9.254, 22.404], [7.971, 6.853, 20.4], [7.968, 1.603, 20.393], [9.798, 4.432, 17.022], [4.032, 3.194, 17.029], [9.684, 2.965, 18.497], [4.469, 8.107, 21.982], [6.107, 8.15, 18.096], [8.07, 0.526, 16.8], [0.969, 8.109, 21.985], [0.968, 4.33, 20.595], [4.897, 0.878, 16.488], [4.469, 9.577, 20.59], [7.969, 2.854, 21.979], [6.226, 2.95, 18.443], [7.97, 4.328, 20.593], [4.166, 8.919, 15.702], [7.893, 7.062, 18.238], [2.721, 1.562, 22.349], [2.724, 6.813, 22.358], [9.724, 5.736, 18.675], [6.22, 5.442, 20.884], [2.706, 0.941, 18.677], [4.385, 1.92, 14.936], [9.532, 8.284, 18.725], [4.467, 4.329, 20.594], [6.216, 6.814, 22.352], [6.218, 1.562, 22.347], [2.713, 7.981, 18.118], [-0.088, 1.667, 14.115], [4.466, 6.854, 20.398], [0.617, 8.569, 16.829], [4.467, 1.603, 20.393], [9.716, 1.56, 22.352], [0.969, 9.578, 20.592], [2.719, 0.193, 20.878], [0.966, 6.856, 20.403], [8.092, 5.836, 16.584], [7.93, 1.882, 18.27], [7.971, 8.106, 21.984], [3.482, 5.436, 13.038], [2.718, 9.255, 22.405], [0.966, 1.605, 20.395], [4.468, 2.854, 21.979], [9.721, 9.253, 22.408], [9.717, 6.811, 22.361], [0.805, 7.223, 18.349], [9.719, 5.444, 20.887], [0.872, 1.756, 18.275], [0.968, 2.856, 21.981], [6.221, 0.191, 20.877], [2.718, 5.444, 20.886], [4.733, 8.953, 13.843], [8.099, 3.249, 16.638], [10.0, 4.323, 14.998], [6.203, 0.42, 18.752], [2.718, 4.69, 16.906], [4.427, 7.044, 18.342], [4.627, 1.68, 18.311], [6.218, 4.002, 22.407], [6.244, 5.739, 18.748], [8.229, 8.371, 16.542], [1.2, 3.371, 17.118], [1.486, 5.545, 12.614], [9.719, 4.001, 22.409], [9.588, 9.705, 17.234], [2.717, 4.002, 22.409], [0.812, 6.842, 12.972], [0.532, 0.691, 16.506], [2.232, 7.887, 15.618], [8.097, 3.08, 14.44], [6.105, 4.432, 16.834], [6.288, 9.644, 16.499], [2.84, 5.456, 18.782], [1.098, 3.538, 13.734], [0.252, 8.877, 13.604], [7.722, 1.119, 13.776], [6.493, 8.41, 14.418], [3.391, 7.364, 13.57], [2.483, 9.253, 10.624], [8.426, 7.194, 14.617], [5.843, 3.258, 14.841], [2.332, 1.803, 14.82], [0.209, 7.37, 14.276], [7.739, 5.203, 13.413], [4.309, 6.015, 16.625]]}, "run_times": ["melt and quench of 2 cells with the learned potential PET-MAD, 64 runs (163 atoms): 2,070 to 7,181 s each on 4 vCPUs (AMD EPYC, Intel Xeon).", "r²SCAN relaxation in VASP, 127 runs (163 atoms): 736 to 7,932 s each on 16 vCPUs (AMD EPYC, Intel Xeon).", "HSE06 single point in VASP, 4 runs (163 atoms): 1,262 to 3,246 s each on 16 vCPUs (AMD EPYC)."]}